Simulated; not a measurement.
{"formula": "Eu2PdH4", "space_group": "Pnma", "property": "phonon spectrum", "method": {"name": "harmonic phonons by finite displacements in r²SCAN", "program": "The DFT code for the forces and phonopy 4.13 for the interpolation, with our own scripts for the force constants and sums", "known_error": "In our tests of r²SCAN on magnetic insulators, mostly with a U, the highest optical frequency at Γ, without any longitudinal shift, was typically 1% from the measured one and at worst 35% (17 crystals), and the entropy, which lacks the spins' part, up to 22% too low (4)."}, "notes": ["The force constants are from frozen waves at 8 distinct wavevectors, on a superlattice that is at least 10 Å across.", "The LO–TO splitting is from Born charges and ε∞ found by perturbation theory with PBEsol+U, on the crystal as relaxed in PBEsol+U, with a U of 8.8 eV on Eu, so the longitudinal modes and the highest frequency are less sure than the rest.", "The sums over the modes are given whether or not the crystal survives to each temperature, and leave out anharmonicity, thermal expansion and the spins' part.", "An instability between the calculated wavevectors could be missed, as could a weak one to a uniform strain.", "The Debye temperature is that of a Debye spectrum with the same mean frequency, and can lie far from the usual one, which rests on the sound waves.", "The dispersion's lines are in the reciprocal axes of the conventional cell, and run from Γ up to the wave that doubles the primitive cell. A point with * is interpolated, which is least sure for the lowest branches, and can make a real mode imaginary. At ζ = 0 the longitudinal modes have their shift for that direction.", "Wavevectors q are in the reciprocal axes of the conventional cell.", "The remaining notes are on the crystal's structure and ground state.", "r²SCAN can make the volume of a compound of divalent Eu 5% too small.", "r²SCAN puts europium's filled 4f states too high, so the real gap may be much wider than r²SCAN's.", "r²SCAN can choose the wrong magnetic order, or give one to a crystal that really has none."], "values": {"has_imaginary_modes": false, "highest_frequency_cm-1": 1471, "optical_frequencies_at_gamma_cm-1": [46, 50, 54, 61, 64, 65, 68, 69, 70, 76, 79, 81, 83, 84, 85, 87, 90, 93, 95, 101, 103, 104, 105, 105, 108, 110, 115, 116, 119, 119, 124, 125, 125, 343, 351, 362, 382, 384, 386, 403, 404, 406, 414, 438, 442, 501, 504, 505, 510, 517, 527, 528, 538, 544, 545, 545, 553, 558, 564, 571, 578, 601, 608, 611, 614, 1194, 1205, 1206, 1211, 1273, 1276, 1292, 1292, 1387, 1391, 1393, 1394, 1461, 1462, 1464, 1471], "frequencies_at_zone_boundary_cm-1": {"q = (0, 0, 1/2)": [29, 29, 33, 33, 58, 58, 61, 61, 65, 65, 74, 74, 75, 75, 79, 79, 81, 81, 83, 83, 92, 92, 101, 101, 110, 110, 112, 112, 113, 113, 116, 116, 123, 123, 125, 125, 362, 362, 375, 375, 379, 379, 405, 405, 408, 408, 438, 438, 506, 506, 510, 510, 528, 528, 540, 540, 542, 542, 548, 548, 567, 567, 586, 586, 593, 593, 616, 616, 1201, 1201, 1214, 1214, 1275, 1275, 1292, 1292, 1388, 1388, 1393, 1393, 1461, 1461, 1469, 1469], "q = (1/2, 0, 0)": [36, 36, 41, 41, 60, 60, 64, 64, 69, 69, 71, 71, 74, 74, 77, 77, 84, 84, 90, 90, 94, 94, 103, 103, 107, 107, 110, 110, 111, 111, 113, 113, 120, 120, 124, 124, 351, 351, 378, 378, 395, 395, 400, 400, 434, 434, 438, 438, 505, 505, 513, 513, 515, 515, 532, 532, 538, 538, 557, 557, 564, 564, 581, 581, 603, 603, 608, 608, 1199, 1199, 1210, 1210, 1277, 1277, 1296, 1296, 1389, 1389, 1393, 1393, 1465, 1465, 1468, 1468], "q = (0, 1/2, 1/2)": [48, 48, 49, 49, 57, 57, 58, 58, 70, 70, 71, 71, 77, 77, 82, 82, 87, 87, 90, 90, 94, 94, 96, 96, 105, 105, 110, 110, 116, 116, 118, 118, 124, 124, 124, 124, 347, 347, 383, 383, 395, 395, 399, 399, 444, 444, 462, 462, 505, 505, 506, 506, 541, 541, 561, 561, 569, 569, 576, 576, 585, 585, 591, 591, 606, 606, 613, 613, 1202, 1202, 1209, 1209, 1279, 1279, 1283, 1283, 1420, 1420, 1424, 1424, 1442, 1442, 1442, 1442], "q = (0, 1/2, 0)": [49, 49, 51, 51, 54, 54, 55, 55, 68, 68, 69, 69, 76, 76, 80, 80, 88, 88, 89, 89, 97, 97, 99, 99, 109, 109, 109, 109, 111, 111, 121, 121, 123, 123, 123, 123, 362, 362, 376, 376, 393, 393, 394, 394, 445, 445, 462, 462, 503, 503, 507, 507, 549, 549, 549, 549, 569, 569, 576, 576, 589, 589, 597, 597, 603, 603, 611, 611, 1200, 1200, 1210, 1210, 1280, 1280, 1281, 1281, 1420, 1420, 1424, 1424, 1442, 1442, 1442, 1442], "q = (1/2, 1/2, 0)": [49, 49, 49, 49, 62, 62, 62, 62, 70, 70, 70, 70, 78, 78, 78, 78, 89, 89, 89, 89, 101, 101, 101, 101, 108, 108, 108, 108, 116, 116, 116, 116, 120, 120, 120, 120, 380, 380, 380, 380, 394, 394, 394, 394, 451, 451, 451, 451, 505, 505, 505, 505, 553, 553, 553, 553, 572, 572, 572, 572, 586, 586, 586, 586, 609, 609, 609, 609, 1206, 1206, 1206, 1206, 1279, 1279, 1279, 1279, 1425, 1425, 1425, 1425, 1443, 1443, 1443, 1443], "q = (1/2, 0, 1/2)": [50, 50, 50, 50, 51, 51, 54, 54, 68, 68, 73, 73, 77, 77, 84, 84, 85, 85, 85, 85, 93, 93, 100, 100, 106, 106, 108, 108, 112, 112, 113, 113, 119, 119, 126, 126, 360, 360, 386, 386, 402, 402, 405, 405, 407, 407, 436, 436, 509, 509, 510, 510, 519, 519, 530, 530, 544, 544, 560, 560, 561, 561, 585, 585, 597, 597, 609, 609, 1201, 1201, 1211, 1211, 1278, 1278, 1294, 1294, 1389, 1389, 1393, 1393, 1466, 1466, 1466, 1466], "q = (1/2, 1/2, 1/2)": [51, 51, 51, 51, 61, 61, 61, 61, 68, 68, 68, 68, 79, 79, 79, 79, 89, 89, 89, 89, 102, 102, 102, 102, 109, 109, 109, 109, 114, 114, 114, 114, 120, 120, 120, 120, 370, 370, 370, 370, 405, 405, 405, 405, 451, 451, 451, 451, 507, 507, 507, 507, 557, 557, 557, 557, 572, 572, 572, 572, 579, 579, 579, 579, 611, 611, 611, 611, 1206, 1206, 1206, 1206, 1280, 1280, 1280, 1280, 1425, 1425, 1425, 1425, 1442, 1442, 1442, 1442]}, "dispersion_cm-1": {"(ζ, 0, 0)": {"ζ = 0": [0, 0, 0, 46, 50, 54, 62, 64, 65, 68, 69, 70, 76, 79, 81, 83, 84, 85, 87, 90, 93, 95, 101, 103, 104, 105, 105, 109, 110, 115, 116, 119, 123, 125, 125, 132, 343, 351, 362, 382, 384, 386, 403, 404, 414, 438, 442, 461, 501, 504, 505, 510, 517, 527, 534, 537, 544, 545, 545, 553, 558, 571, 578, 579, 607, 608, 611, 614, 1194, 1206, 1209, 1211, 1273, 1276, 1292, 1307, 1387, 1391, 1393, 1394, 1462, 1463, 1464, 1471], "ζ = 1/4*": [19, 22, 40, 48, 52, 55, 58, 65, 65, 67, 69, 70, 73, 77, 78, 83, 85, 87, 89, 90, 91, 101, 102, 103, 103, 104, 106, 109, 110, 110, 114, 117, 122, 122, 126, 128, 345, 358, 360, 387, 388, 390, 401, 403, 419, 437, 440, 453, 503, 505, 507, 511, 517, 523, 529, 535, 540, 542, 553, 553, 561, 574, 576, 580, 605, 606, 609, 611, 1196, 1204, 1209, 1211, 1275, 1277, 1292, 1303, 1388, 1390, 1393, 1394, 1463, 1464, 1465, 1470], "ζ = 1/2": [36, 36, 41, 41, 60, 60, 64, 64, 69, 69, 71, 71, 74, 74, 77, 77, 84, 84, 90, 90, 94, 94, 103, 103, 107, 107, 110, 110, 111, 111, 113, 113, 120, 120, 124, 124, 351, 351, 378, 378, 395, 395, 400, 400, 434, 434, 438, 438, 505, 505, 513, 513, 515, 515, 532, 532, 538, 538, 557, 557, 564, 564, 581, 581, 603, 603, 608, 608, 1199, 1199, 1210, 1210, 1277, 1277, 1296, 1296, 1389, 1389, 1393, 1393, 1465, 1465, 1468, 1468]}, "(0, ζ, 0)": {"ζ = 0": [0, 0, 0, 46, 50, 54, 61, 64, 65, 68, 69, 70, 76, 79, 81, 83, 84, 85, 87, 90, 93, 95, 101, 104, 105, 105, 108, 110, 115, 116, 119, 119, 123, 125, 125, 126, 343, 351, 366, 382, 384, 386, 403, 406, 414, 438, 442, 449, 502, 504, 505, 510, 517, 527, 528, 537, 544, 545, 553, 558, 564, 571, 578, 585, 601, 608, 611, 614, 1194, 1205, 1206, 1211, 1273, 1276, 1292, 1292, 1387, 1393, 1394, 1406, 1461, 1463, 1464, 1471], "ζ = 1/4*": [30, 31, 49, 50, 51, 53, 56, 60, 67, 69, 71, 72, 76, 77, 81, 81, 83, 84, 86, 86, 94, 101, 101, 104, 106, 106, 108, 112, 112, 117, 120, 120, 120, 124, 124, 124, 351, 356, 376, 380, 388, 390, 400, 402, 420, 448, 449, 457, 497, 505, 511, 513, 530, 534, 549, 550, 554, 555, 558, 563, 576, 586, 595, 595, 600, 604, 604, 609, 1196, 1203, 1208, 1211, 1275, 1276, 1287, 1288, 1400, 1404, 1405, 1414, 1455, 1455, 1456, 1461], "ζ = 1/2": [49, 49, 51, 51, 54, 54, 55, 55, 68, 68, 69, 69, 76, 76, 80, 80, 88, 88, 89, 89, 97, 97, 99, 99, 109, 109, 109, 109, 111, 111, 121, 121, 123, 123, 123, 123, 362, 362, 376, 376, 393, 393, 394, 394, 445, 445, 462, 462, 503, 503, 507, 507, 549, 549, 549, 549, 569, 569, 576, 576, 589, 589, 597, 597, 603, 603, 611, 611, 1200, 1200, 1210, 1210, 1280, 1280, 1281, 1281, 1420, 1420, 1424, 1424, 1442, 1442, 1442, 1442]}, "(0, 0, ζ)": {"ζ = 0": [0, 0, 0, 46, 50, 54, 61, 64, 65, 68, 69, 70, 76, 79, 81, 83, 85, 87, 87, 90, 93, 95, 101, 103, 104, 105, 108, 110, 111, 115, 116, 119, 121, 123, 125, 131, 343, 351, 362, 382, 384, 403, 403, 404, 406, 414, 438, 442, 501, 505, 510, 517, 527, 528, 537, 544, 545, 545, 546, 558, 564, 566, 571, 578, 601, 609, 611, 614, 1194, 1205, 1211, 1220, 1273, 1276, 1292, 1293, 1387, 1391, 1393, 1394, 1461, 1463, 1467, 1471], "ζ = 1/4*": [15, 17, 32, 40, 46, 55, 62, 64, 67, 69, 71, 71, 78, 78, 78, 82, 83, 84, 86, 87, 91, 93, 101, 102, 107, 108, 110, 110, 112, 115, 115, 120, 120, 124, 125, 129, 349, 360, 366, 376, 382, 398, 404, 404, 404, 413, 437, 440, 503, 506, 509, 515, 528, 529, 537, 541, 544, 546, 550, 554, 555, 575, 575, 582, 598, 601, 612, 617, 1196, 1204, 1211, 1218, 1274, 1276, 1292, 1293, 1387, 1390, 1393, 1394, 1461, 1462, 1468, 1470], "ζ = 1/2": [29, 29, 33, 33, 58, 58, 61, 61, 65, 65, 74, 74, 75, 75, 79, 79, 81, 81, 83, 83, 92, 92, 101, 101, 110, 110, 112, 112, 113, 113, 116, 116, 123, 123, 125, 125, 362, 362, 375, 375, 379, 379, 405, 405, 408, 408, 438, 438, 506, 506, 510, 510, 528, 528, 540, 540, 542, 542, 548, 548, 567, 567, 586, 586, 593, 593, 616, 616, 1201, 1201, 1214, 1214, 1275, 1275, 1292, 1292, 1388, 1388, 1393, 1393, 1461, 1461, 1469, 1469]}}, "density_of_states": {"bin_width_cm-1": 100, "percent_of_modes": [26, 16, 0, 7, 7, 20, 4, 0, 0, 0, 0, 1, 9, 2, 8]}, "mean_frequency_cm-1": 482, "mean_frequency_by_element_cm-1": {"Eu": 83, "Pd": 103, "H": 777}, "debye_temperature_of_the_mean_frequency_K": 926, "widest_gap_cm-1": 576, "branch_groups": [{"branches": 36, "range_cm-1": [0, 132], "kinetic_energy_percent": {"Eu": 66, "Pd": 33}}, {"branches": 12, "range_cm-1": [343, 463], "kinetic_energy_percent": {"H": 99}}, {"branches": 20, "range_cm-1": [497, 618], "kinetic_energy_percent": {"H": 100}}, {"branches": 4, "range_cm-1": [1194, 1220], "kinetic_energy_percent": {"H": 100}}, {"branches": 4, "range_cm-1": [1273, 1307], "kinetic_energy_percent": {"H": 100}}, {"branches": 4, "range_cm-1": [1387, 1425], "kinetic_energy_percent": {"H": 100}}, {"branches": 4, "range_cm-1": [1442, 1471], "kinetic_energy_percent": {"H": 100}}], "zero_point_energy_meV_per_atom": 89.7, "vibrational_free_energy_meV_per_atom": {"50 K": 89, "100 K": 85, "200 K": 71, "298 K": 49, "600 K": -48, "1000 K": -229}, "vibrational_entropy_J_per_K_mol_atoms": {"50 K": 4.0, "100 K": 9.7, "200 K": 17.9, "298 K": 24.0, "600 K": 37.4, "1000 K": 48.8}, "isochoric_heat_capacity_J_per_K_mol_atoms": {"50 K": 6.5, "100 K": 9.8, "200 K": 14.0, "298 K": 16.8, "600 K": 21.2, "1000 K": 23.3}, "isochoric_specific_heat_at_298_K_J_per_g_K": 0.284, "mean_on_site_force_constant_N_per_m": {"Eu": 74, "Pd": 116, "H": 46}, "rms_displacement_along_one_axis_at_298_K_Å": {"Eu": 0.103, "Pd": 0.103, "H": 0.197}, "rms_displacement_along_one_axis_at_0_K_Å": {"Eu": 0.039, "Pd": 0.042, "H": 0.167}, "rms_displacement_by_axis_at_298_K_Å": {"Eu": {"a": 0.1, "b": 0.105, "c": 0.104}, "Pd": {"a": 0.102, "b": 0.101, "c": 0.105}, "H": {"a": 0.201, "b": 0.191, "c": 0.198}}}, "structure": {"cell": {"a": 7.444, "b": 5.382, "c": 9.489}, "sites": [["Eu", "4c", 0.0093, 0.25, 0.1692], ["Eu", "4c", 0.3505, 0.25, 0.9092], ["Pd", "4c", 0.2612, 0.25, 0.5853], ["H", "4c", 0.173, 0.25, 0.4071], ["H", "4c", 0.4989, 0.25, 0.6024], ["H", "8d", 0.1758, 0.5257, 0.6571]], "relaxed_in": "r²SCAN", "starting_structure": "a measured one, of the deuterated compound, from the Crystallography Open Database"}, "ground_state": {"method": "r²SCAN", "program": "dft", "energy_above_hull_meV_per_atom": 26, "magnetic_order": "ferromagnetic"}, "notes_on_the_results": {"notes": ["The optical frequencies at Γ are without the shift of the longitudinal modes, which takes none above the highest.", "The zone's boundary is listed only where a wave doubles the cell. The softest mode there has 73% of its kinetic energy on Eu and 26% on Pd, and moves the atoms mostly along a.", "The forces are those of its calculated ferromagnetic order at 0 K."]}, "run_times": {"this_property": ["r²SCAN single point, 110 runs (spin-polarised): from 51 s (28 atoms, 192 k-points) to 7.9 min (56 atoms, 96 k-points) on 16 vCPUs, summing to 7.2 h.", "PBEsol+U single point (28 atoms, 45 k-points, spin-polarised): 26 s on 4 vCPUs (AMD EPYC).", "PBEsol+U single point (28 atoms, 108 k-points, spin-polarised): 16 s on 16 vCPUs (AMD EPYC).", "PBEsol+U relaxation (28 atoms, 45 k-points, spin-polarised, 5 steps): 14 s on 16 vCPUs (AMD EPYC).", "PBEsol+U single point with band energies, 2 runs (28 atoms, 108 k-points, spin-polarised): 22 s (bands at 18 k-points) and 44 s (bands at 56 k-points) on 16 vCPUs (AMD EPYC).", "PBEsol+U DFPT permittivity and Born charges with their ground state (28 atoms, 72 k-points, further k-points of its own for the field's response, spin-polarised): 2.1 min on 16 vCPUs (AMD EPYC).", "phonopy, phonon spectrum and thermal properties from given force constants (28 atoms): 6 s on 4 vCPUs (AMD EPYC).", "phonopy, phonon density of states from given force constants (28 atoms): 3 s on 4 vCPUs (AMD EPYC).", "phonopy, phonon dispersion from given force constants (28 atoms): 2 s on 4 vCPUs (AMD EPYC).", "Together these used 116 vCPU-hours."]}}